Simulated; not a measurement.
{"formula": "Sr4Nb2O9", "space_group": "Immm", "property": "orbital make-up of the electronic states", "method": {"name": "r²SCAN, with Löwdin's projections of the states", "program": "our DFT code", "known_error": "In our tests on 61 crystals, our DFT code and VASP agreed within 0.05 eV on a centre and 1 point on a share nine times in ten, but another choice of orbitals often changes a share by 10 to 60% of itself, and typically moves a centre by 0.1 eV, or by 0.3 for an early metal's d and 0.7 for a metal's p."}, "notes": ["Our DFT code projects the states on free atoms' orbitals, made orthogonal by Löwdin's method, and our own script averages over energy, so counts and shares are approximate.", "A shell's centre is the mean energy of the middle 80% of its filled states, over all its element's atoms, and its marks are the means around their 10% and 90% points. Its count includes its share of the bonds, so a formally empty shell has one too.", "What a shell has below the lowest energy that is counted, as in the 2s bands of N, O and F, is left out, so its count can be short.", "Energies are from the valence-band top, and states are counted down to −12 eV. A shell may have gaps between its marks, so its centre is a mean and needn't be a level. Weight in a distant band can pull a mark far out, and the centre too.", "The shares of the highest filled and the lowest empty state are means over any states that are degenerate with them. Those within 0.3 eV can differ, since a flatter band nearby can outweigh that state.", "The rest of the states lies in shells that aren't named, such as most elements' outer s, or in no orbital, as between the atoms. Most metals' empty p shells aren't projected on, so their neighbours' counts and shares take in part of that weight.", "The empty d shell of Sr is projected on for the shares, and not for the counts.", "The d shell of Sr is wide enough to take in part of the neighbours' states, so its weight in the filled states can be too high.", "The remaining notes are on the crystal's structure and ground state.", "In a wide-gap oxide of Ti, V, Nb, Ta, Mo or W, the gap in r²SCAN is typically 0 to 15% below the measured edge of absorption, by our tests."], "caution": "The crystal's structure or ground state is in some doubt; see the notes after the results.", "values": {"filled_shells": {"Nb 4d": {"electrons_per_atom": 2.6, "centre_eV": -3.48, "lower_mark_eV": -4.5, "upper_mark_eV": -2.2}, "O 2p": {"electrons_per_atom": 5.1, "centre_eV": -1.92, "lower_mark_eV": -3.8, "upper_mark_eV": -0.5}}, "shares_within_0.3_eV_of_the_valence_band_top_percent": {"O 2p": 96, "Sr 4d": 2, "the rest": 2}, "shares_within_0.3_eV_of_the_conduction_band_bottom_percent": {"Nb 4d": 68, "O 2p": 20, "Sr 4d": 9, "the rest": 2}, "shares_of_the_highest_filled_state_percent": {"O 2p": 97, "Sr 4d": 2, "the rest": 1}, "shares_of_the_lowest_empty_state_percent": {"Nb 4d": 68, "Sr 4d": 16, "O 2p": 15, "the rest": 1}}, "structure": {"cell": {"a": 5.892, "b": 8.229, "c": 18.664}, "sites": [["Sr", "4g", 0, 0.2354, 0], ["Sr", "4i", 0, 0, 0.172], ["Sr", "8l", 0, 0.2301, 0.3578], ["Nb", "2b", 0, 0.5, 0.5], ["Nb", "2c", 0.5, 0.5, 0], ["Nb", "4j", 0.5, 0, 0.3375], ["O", "4h", 0, 0.2475, 0.5], ["O", "8l", 0, 0.2758, 0.136], ["O", "8m", 0.2304, 0, 0.4246], ["O", "8m", 0.2509, 0, 0.2746], ["O", "8m", 0.2717, 0, 0.0753]], "relaxed_in": "r²SCAN", "starting_structure": "a calculated one from the Materials Project"}, "ground_state": {"method": "r²SCAN", "program": "our DFT code", "energy_above_hull_meV_per_atom": 67, "magnetic_order": "none"}, "notes_on_the_results": {"notes": ["The remaining notes are on the crystal's structure and ground state.", "The crystal lies 67 meV per atom above another structure of this formula, one from the Materials Project in space group P6_3/m."]}, "run_times": {"this_property": ["Our DFT code, r²SCAN single point with density of states, 2 runs (30 atoms, 5×5×5 k-mesh, 10×10×10 k-mesh for the density of states): 97 s to 1.8 min each on 16 vCPUs (AMD EPYC).", "Of these, the runs added for the analysis of the shells (methods run: r²SCAN) used 26 vCPU-minutes.", "Of these, the runs added for the analysis of the band edges (methods run: r²SCAN) used 29 vCPU-minutes.", "A calculation may also rest on runs that weren't added for it."]}}